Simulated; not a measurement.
{"material": "monolayer HfSe₂ on Pb(100)", "family": "contacts to monolayer semiconductors", "design": {"channel": "HfSe2", "contact": "Pb", "face": "(100)"}, "system": "monolayer HfSe₂ on Pb(100)", "channel": "HfSe₂", "contact": "Pb", "contact_structure": "fcc", "contact_face": "(100)", "method": "One unstrained sheet on a slab of the contact, relaxed in r²SCAN+rVV10 by our DFT code, with 0.1 eV of Gaussian smearing, from a structure that the learned potential PET-MAD had chosen and relaxed. The free sheet's HSE06 band edges, with spin–orbit shifts from r²SCAN in VASP, are placed by the electrostatic potential at the sheet's innermost atoms. The values are the cells' weighted mean.", "check_against_measurements": {"summary": "Against published spectra of 18 monolayers on clean conductors (such as those of Bruix et al.), hole barriers were 0.20 eV off (root mean square, and 0.64 at worst), and the change from one channel to another 0.13 eV off, while three monolayer transistors' electron barriers (Xing et al. and Liu et al.) were 0.16 to 0.63 eV under the calculated ones. The change from one contact to another is much less sure: in those spectra it was 0.23 eV off, no better than predicting no change (0.20), and in devices, mostly of thicker flakes that were calculated as one sheet, it was 0.34 eV off against 0.42, a gain that rests on one laboratory's series, with only 5 of 14 large calculated changes measured at half their size or more. One more measured contact gave no result, as its relaxation didn't settle. A later comparison, with one spectrum each of MoSSe, WSSe, PtTe₂, phosphorene, arsenene and PbI₂ (such as that of Sakano et al.), was worse: their hole barriers were 0.38 eV off (0.73 for phosphorene), and a change of channel 0.41 eV, against 0.73 for predicting none. Beyond those, only the dichalcogenides of Mo and W, PtSe₂, InSe and GaSe were compared. The other properties, the metallic compounds and most of the other contacts weren't.", "properties": {"electron barrier": {"bar": "missed, with an error of 0.23 eV in a change of contact in spectra, against 0.20 for predicting no change, though it met the bar in devices and, over all the spectra, for a change of channel", "least_change_taken_as_resolved": "0.45 eV"}, "hole barrier": {"bar": "missed, with an error of 0.23 eV in a change of contact in spectra, against 0.20 for predicting no change, though it met the bar in devices and, over all the spectra, for a change of channel", "least_change_taken_as_resolved": "0.45 eV"}}, "failed": {"a barrier's change between two contacts, against spectra": "an error in a change of 0.23 eV, against a bar of 0.40 and 0.20 for predicting no change, though it beat that against devices"}}, "limits": "This is an ideal, clean and static contact to an undoped sheet, unlike a metal that is evaporated straight onto one. The free sheet's edges are moved rigidly, which leaves out the contact's screening of the gap and the mixing of their states. Barriers read from transistors can be far lower. Only pure Fe, Co and Ni have spin, and no charge density wave is looked for, though a contact's free top layer can relax into one. The sheet can shift one thin slab's work function by up to about 0.3 eV.", "definitions": "The electron barrier is the sheet's conduction edge less the Fermi level, and the hole barrier the Fermi level less its valence edge. The spacing is between the two facing planes of atoms. The work of separation parts the two without letting either relax.", "free_sheet": {"structure": "1T", "lattice_A": [3.754, 3.754], "ionisation_energy_eV": 5.908, "electron_affinity_eV": 4.772}, "values": {"electron_barrier_eV": 0.211, "hole_barrier_eV": 0.925, "work_function_of_slab_underside_eV": 3.966, "vacuum_level_change_on_adding_sheet_eV": 0.952, "rigid_work_of_separation_J_per_m2": 0.407, "spacing_between_outer_planes_A": 3.181}, "cells": [{"contact_thickness": "4 planes", "contact_strains": [0.0168, -0.0216], "area_A2": 183.11, "weight": 0.5, "values": {"electron_barrier_eV": 0.211, "hole_barrier_eV": 0.926, "work_function_of_slab_underside_eV": 4.058, "vacuum_level_change_on_adding_sheet_eV": 0.872, "rigid_work_of_separation_J_per_m2": 0.372, "spacing_between_outer_planes_A": 3.246}, "largest_force_eV_per_A": 0.018, "structure_from_learned_potential": {"cell_A": [[-11.263, 0.0, 0.0], [5.632, -16.257, 0.0], [0.0, 0.0, 27.872]], "symbols": ["Hf", "Se", "Se", "Hf", "Se", "Se", "Hf", "Se", "Se", "Hf", "Se", "Se", "Hf", "Se", "Se", "Hf", "Se", "Se", "Hf", "Se", "Se", "Hf", "Se", "Se", "Hf", "Se", "Se", "Hf", "Se", "Se", "Hf", "Se", "Se", "Hf", "Se", "Se", "Hf", "Se", "Se", "Hf", "Se", "Se", "Hf", "Se", "Se", "Pb", "Pb", "Pb", "Pb", "Pb", "Pb", "Pb", "Pb", "Pb", "Pb", "Pb", "Pb", "Pb", "Pb", "Pb", "Pb", "Pb", "Pb", "Pb", "Pb", "Pb", "Pb", "Pb", "Pb", "Pb", "Pb", "Pb", "Pb", "Pb", "Pb", "Pb", "Pb", "Pb", "Pb", "Pb", "Pb", "Pb", "Pb", "Pb", "Pb", "Pb", "Pb", "Pb", "Pb", "Pb", "Pb", "Pb", "Pb", "Pb", "Pb", "Pb", "Pb", "Pb", "Pb", "Pb", "Pb", "Pb", "Pb", "Pb", "Pb"], "positions_A": [[-4.595, -28.205, 19.333], [-4.595, -26.025, 20.855], [-2.727, -27.138, 17.739], [-6.478, -24.955, 19.305], [-6.47, -22.784, 20.841], [-4.602, -23.884, 17.711], [-8.352, -21.711, 19.296], [-8.342, -19.55, 20.852], [-6.469, -20.623, 17.72], [-10.225, -18.463, 19.32], [-10.222, -16.297, 20.872], [-8.343, -17.368, 17.757], [-0.84, -28.204, 19.314], [-0.844, -26.029, 20.845], [1.03, -27.134, 17.722], [-2.722, -24.953, 19.295], [-2.716, -22.786, 20.836], [-0.849, -23.877, 17.697], [-4.593, -21.711, 19.289], [-4.588, -19.551, 20.846], [-2.717, -20.619, 17.703], [-6.464, -18.462, 19.311], [-6.462, -16.299, 20.866], [-4.59, -17.37, 17.731], [-8.342, -15.204, 19.336], [-8.343, -13.03, 20.87], [-6.474, -14.127, 17.75], [2.904, -28.206, 19.318], [2.902, -26.028, 20.846], [4.787, -27.132, 17.751], [1.024, -24.954, 19.289], [1.03, -22.789, 20.833], [2.912, -23.874, 17.714], [-0.846, -21.708, 19.283], [-0.843, -19.552, 20.847], [1.042, -20.613, 17.717], [-2.716, -18.461, 19.304], [-2.721, -16.3, 20.865], [-0.832, -17.363, 17.749], [-4.592, -15.207, 19.32], [-4.6, -13.034, 20.862], [-2.714, -14.123, 17.753], [-0.841, -15.207, 19.337], [-0.848, -13.029, 20.869], [1.036, -14.123, 17.773], [-6.746, -2.164, 14.501], [-3.384, -1.08, 14.505], [0.011, -0.016, 14.501], [-5.627, -5.405, 14.504], [-2.246, -4.33, 14.516], [1.149, -3.272, 14.498], [-4.53, -8.657, 14.502], [-1.128, -7.579, 14.516], [2.282, -6.528, 14.503], [-3.401, -11.914, 14.495], [-0.002, -10.839, 14.506], [3.379, -9.78, 14.506], [-2.251, -15.17, 14.505], [1.126, -14.094, 14.51], [4.488, -13.026, 14.499], [-9.011, -1.084, 12.127], [0.0, -16.257, 12.127], [3.379, -15.174, 12.127], [-7.884, -4.335, 12.127], [-4.505, -3.252, 12.127], [-1.126, -2.168, 12.127], [-6.758, -7.587, 12.127], [-3.379, -6.503, 12.127], [0.0, -5.419, 12.127], [-5.632, -10.838, 12.127], [-2.253, -9.754, 12.127], [1.126, -8.671, 12.127], [-4.505, -14.09, 12.127], [-1.126, -13.006, 12.127], [2.253, -11.922, 12.127], [0.0, 0.0, 9.35], [-2.253, -15.174, 9.35], [1.126, -14.09, 9.35], [1.126, -3.252, 9.35], [-6.758, -2.168, 9.35], [-3.379, -1.084, 9.35], [2.253, -6.503, 9.35], [-5.632, -5.419, 9.35], [-2.253, -4.335, 9.35], [3.379, -9.754, 9.35], [-4.505, -8.671, 9.35], [-1.126, -7.587, 9.35], [4.505, -13.006, 9.35], [-3.379, -11.922, 9.35], [0.0, -10.838, 9.35], [3.379, -15.174, 7.0], [-4.505, -14.09, 7.0], [-1.126, -13.006, 7.0], [-1.126, -2.168, 7.0], [-9.011, -1.084, 7.0], [-5.632, 0.0, 7.0], [0.0, -5.419, 7.0], [-7.884, -4.335, 7.0], [-4.505, -3.252, 7.0], [1.126, -8.671, 7.0], [-6.758, -7.587, 7.0], [-3.379, -6.503, 7.0], [2.253, -11.922, 7.0], [-5.632, -10.838, 7.0], [-2.253, -9.754, 7.0]]}, "structure_after_dft": {"cell_A": [[-11.263, 0.0, 0.0], [5.632, -16.257, 0.0], [0.0, 0.0, 27.872]], "symbols": ["Hf", "Se", "Se", "Hf", "Se", "Se", "Hf", "Se", "Se", "Hf", "Se", "Se", "Hf", "Se", "Se", "Hf", "Se", "Se", "Hf", "Se", "Se", "Hf", "Se", "Se", "Hf", "Se", "Se", "Hf", "Se", "Se", "Hf", "Se", "Se", "Hf", "Se", "Se", "Hf", "Se", "Se", "Hf", "Se", "Se", "Hf", "Se", "Se", "Pb", "Pb", "Pb", "Pb", "Pb", "Pb", "Pb", "Pb", "Pb", "Pb", "Pb", "Pb", "Pb", "Pb", "Pb", "Pb", "Pb", "Pb", "Pb", "Pb", "Pb", "Pb", "Pb", "Pb", "Pb", "Pb", "Pb", "Pb", "Pb", "Pb", "Pb", "Pb", "Pb", "Pb", "Pb", "Pb", "Pb", "Pb", "Pb", "Pb", "Pb", "Pb", "Pb", "Pb", "Pb", "Pb", "Pb", "Pb", "Pb", "Pb", "Pb", "Pb", "Pb", "Pb", "Pb", "Pb", "Pb", "Pb", "Pb", "Pb"], "positions_A": [[-4.6, -28.205, 19.327], [-4.596, -26.016, 20.833], [-2.73, -27.154, 17.716], [-6.476, -24.953, 19.273], [-6.467, -22.782, 20.803], [-4.6, -23.885, 17.671], [-8.343, -21.703, 19.253], [-8.342, -19.557, 20.827], [-6.46, -20.607, 17.679], [-10.218, -18.453, 19.297], [-10.228, -16.305, 20.874], [-8.338, -17.354, 17.739], [-0.845, -28.212, 19.306], [-0.846, -26.023, 20.822], [1.027, -27.145, 17.709], [-2.717, -24.959, 19.257], [-2.711, -22.787, 20.795], [-0.846, -23.881, 17.657], [-4.583, -21.709, 19.245], [-4.582, -19.559, 20.821], [-2.709, -20.609, 17.662], [-6.456, -18.459, 19.29], [-6.463, -16.306, 20.867], [-4.586, -17.361, 17.713], [-8.343, -15.204, 19.338], [-8.349, -13.027, 20.874], [-6.475, -14.134, 17.744], [2.904, -28.207, 19.317], [2.901, -26.02, 20.829], [4.783, -27.141, 17.732], [1.031, -24.956, 19.257], [1.034, -22.786, 20.796], [2.913, -23.874, 17.676], [-0.833, -21.708, 19.238], [-0.839, -19.562, 20.82], [1.05, -20.597, 17.677], [-2.704, -18.461, 19.28], [-2.721, -16.31, 20.862], [-0.828, -17.347, 17.726], [-4.59, -15.209, 19.32], [-4.604, -13.033, 20.864], [-2.717, -14.121, 17.746], [-0.841, -15.202, 19.338], [-0.853, -13.028, 20.876], [1.036, -14.123, 17.771], [-6.754, -2.18, 14.456], [-3.389, -1.093, 14.452], [0.0, -0.002, 14.467], [-5.642, -5.424, 14.47], [-2.264, -4.338, 14.469], [1.137, -3.258, 14.467], [-4.523, -8.662, 14.479], [-1.125, -7.581, 14.466], [2.27, -6.506, 14.464], [-3.39, -11.912, 14.47], [0.009, -10.832, 14.448], [3.385, -9.748, 14.462], [-2.256, -15.176, 14.453], [1.134, -14.091, 14.44], [4.504, -13.0, 14.464], [-9.011, -1.084, 12.1], [0.0, -16.257, 12.1], [3.379, -15.174, 12.1], [-7.884, -4.335, 12.1], [-4.505, -3.252, 12.1], [-1.126, -2.168, 12.1], [-6.758, -7.587, 12.1], [-3.379, -6.503, 12.1], [0.0, -5.419, 12.1], [-5.632, -10.838, 12.1], [-2.253, -9.754, 12.1], [1.126, -8.671, 12.1], [-4.505, -14.09, 12.1], [-1.126, -13.006, 12.1], [2.253, -11.922, 12.1], [0.0, 0.0, 9.404], [-2.253, -15.174, 9.404], [1.126, -14.09, 9.404], [1.126, -3.252, 9.404], [-6.758, -2.168, 9.404], [-3.379, -1.084, 9.404], [2.253, -6.503, 9.404], [-5.632, -5.419, 9.404], [-2.253, -4.335, 9.404], [3.379, -9.754, 9.404], [-4.505, -8.671, 9.404], [-1.126, -7.587, 9.404], [4.505, -13.006, 9.404], [-3.379, -11.922, 9.404], [0.0, -10.838, 9.404], [3.379, -15.174, 7.08], [-4.505, -14.09, 7.08], [-1.126, -13.006, 7.08], [-1.126, -2.168, 7.08], [-9.011, -1.084, 7.08], [-5.632, 0.0, 7.08], [0.0, -5.419, 7.08], [-7.884, -4.335, 7.08], [-4.505, -3.252, 7.08], [1.126, -8.671, 7.08], [-6.758, -7.587, 7.08], [-3.379, -6.503, 7.08], [2.253, -11.922, 7.08], [-5.632, -10.838, 7.08], [-2.253, -9.754, 7.08]]}}, {"contact_thickness": "5 planes", "contact_strains": [0.0168, -0.0216], "area_A2": 183.11, "weight": 0.5, "values": {"electron_barrier_eV": 0.211, "hole_barrier_eV": 0.925, "work_function_of_slab_underside_eV": 3.874, "vacuum_level_change_on_adding_sheet_eV": 1.032, "rigid_work_of_separation_J_per_m2": 0.442, "spacing_between_outer_planes_A": 3.115}, "largest_force_eV_per_A": 0.006, "structure_from_learned_potential": {"cell_A": [[-11.263, 0.0, 0.0], [5.632, -16.257, 0.0], [0.0, 0.0, 30.275]], "symbols": ["Hf", "Se", "Se", "Hf", "Se", "Se", "Hf", "Se", "Se", "Hf", "Se", "Se", "Hf", "Se", "Se", "Hf", "Se", "Se", "Hf", "Se", "Se", "Hf", "Se", "Se", "Hf", "Se", "Se", "Hf", "Se", "Se", "Hf", "Se", "Se", "Hf", "Se", "Se", "Hf", "Se", "Se", "Hf", "Se", "Se", "Hf", "Se", "Se", "Pb", "Pb", "Pb", "Pb", "Pb", "Pb", "Pb", "Pb", "Pb", "Pb", "Pb", "Pb", "Pb", "Pb", "Pb", "Pb", "Pb", "Pb", "Pb", "Pb", "Pb", "Pb", "Pb", "Pb", "Pb", "Pb", "Pb", "Pb", "Pb", "Pb", "Pb", "Pb", "Pb", "Pb", "Pb", "Pb", "Pb", "Pb", "Pb", "Pb", "Pb", "Pb", "Pb", "Pb", "Pb", "Pb", "Pb", "Pb", "Pb", "Pb", "Pb", "Pb", "Pb", "Pb", "Pb", "Pb", "Pb", "Pb", "Pb", "Pb", "Pb", "Pb", "Pb", "Pb", "Pb", "Pb", "Pb", "Pb", "Pb", "Pb", "Pb", "Pb", "Pb", "Pb", "Pb"], "positions_A": [[-4.598, -28.198, 21.739], [-4.601, -26.02, 23.258], [-2.731, -27.132, 20.137], [-6.483, -24.951, 21.704], [-6.479, -22.785, 23.241], [-4.605, -23.878, 20.105], [-8.361, -21.714, 21.695], [-8.352, -19.554, 23.254], [-6.481, -20.62, 20.114], [-10.238, -18.469, 21.727], [-10.232, -16.299, 23.275], [-8.36, -17.366, 20.159], [-0.841, -28.2, 21.714], [-0.846, -26.027, 23.245], [1.028, -27.136, 20.112], [-2.726, -24.947, 21.7], [-2.727, -22.784, 23.241], [-0.855, -23.877, 20.093], [-4.602, -21.709, 21.691], [-4.601, -19.551, 23.249], [-2.728, -20.62, 20.101], [-6.477, -18.463, 21.713], [-6.468, -16.298, 23.268], [-4.605, -17.373, 20.126], [-8.348, -15.201, 21.744], [-8.345, -13.025, 23.275], [-6.486, -14.125, 20.146], [2.9, -28.207, 21.712], [2.898, -26.031, 23.24], [4.79, -27.132, 20.145], [1.02, -24.954, 21.686], [1.023, -22.792, 23.233], [2.908, -23.875, 20.103], [-0.856, -21.711, 21.688], [-0.857, -19.555, 23.252], [1.03, -20.616, 20.114], [-2.73, -18.466, 21.708], [-2.732, -16.302, 23.265], [-0.843, -17.371, 20.148], [-4.6, -15.209, 21.718], [-4.601, -13.034, 23.257], [-2.72, -14.131, 20.145], [-0.851, -15.212, 21.74], [-0.854, -13.03, 23.267], [1.03, -14.121, 20.177], [-6.727, -2.136, 17.01], [-3.354, -1.08, 17.018], [0.045, -0.027, 16.986], [-5.619, -5.38, 17.012], [-2.226, -4.333, 17.01], [1.181, -3.288, 16.978], [-4.556, -8.635, 16.992], [-1.133, -7.582, 17.005], [2.293, -6.543, 16.999], [-3.437, -11.895, 16.978], [-0.022, -10.84, 17.009], [3.368, -9.801, 17.016], [-2.247, -15.144, 17.003], [1.123, -14.095, 17.028], [4.479, -13.048, 17.001], [-9.011, -1.084, 14.553], [0.0, -16.257, 14.553], [3.379, -15.174, 14.553], [-7.884, -4.335, 14.553], [-4.505, -3.252, 14.553], [-1.126, -2.168, 14.553], [-6.758, -7.587, 14.553], [-3.379, -6.503, 14.553], [0.0, -5.419, 14.553], [-5.632, -10.838, 14.553], [-2.253, -9.754, 14.553], [1.126, -8.671, 14.553], [-4.505, -14.09, 14.553], [-1.126, -13.006, 14.553], [2.253, -11.922, 14.553], [0.0, 0.0, 12.011], [-2.253, -15.174, 12.011], [1.126, -14.09, 12.011], [1.126, -3.252, 12.011], [-6.758, -2.168, 12.011], [-3.379, -1.084, 12.011], [2.253, -6.503, 12.011], [-5.632, -5.419, 12.011], [-2.253, -4.335, 12.011], [3.379, -9.754, 12.011], [-4.505, -8.671, 12.011], [-1.126, -7.587, 12.011], [4.505, -13.006, 12.011], [-3.379, -11.922, 12.011], [0.0, -10.838, 12.011], [3.379, -15.174, 9.386], [-4.505, -14.09, 9.386], [-1.126, -13.006, 9.386], [-1.126, -2.168, 9.386], [-9.011, -1.084, 9.386], [-5.632, 0.0, 9.386], [0.0, -5.419, 9.386], [-7.884, -4.335, 9.386], [-4.505, -3.252, 9.386], [1.126, -8.671, 9.386], [-6.758, -7.587, 9.386], [-3.379, -6.503, 9.386], [2.253, -11.922, 9.386], [-5.632, -10.838, 9.386], [-2.253, -9.754, 9.386], [1.126, -14.09, 7.0], [4.505, -13.006, 7.0], [-3.379, -11.922, 7.0], [-3.379, -1.084, 7.0], [5.632, -16.257, 7.0], [-2.253, -15.174, 7.0], [-2.253, -4.335, 7.0], [1.126, -3.252, 7.0], [-6.758, -2.168, 7.0], [-1.126, -7.587, 7.0], [2.253, -6.503, 7.0], [-5.632, -5.419, 7.0], [0.0, -10.838, 7.0], [3.379, -9.754, 7.0], [-4.505, -8.671, 7.0]]}, "structure_after_dft": {"cell_A": [[-11.263, 0.0, 0.0], [5.632, -16.257, 0.0], [0.0, 0.0, 30.275]], "symbols": ["Hf", "Se", "Se", "Hf", "Se", "Se", "Hf", "Se", "Se", "Hf", "Se", "Se", "Hf", "Se", "Se", "Hf", "Se", "Se", "Hf", "Se", "Se", "Hf", "Se", "Se", "Hf", "Se", "Se", "Hf", "Se", "Se", "Hf", "Se", "Se", "Hf", "Se", "Se", "Hf", "Se", "Se", "Hf", "Se", "Se", "Hf", "Se", "Se", "Pb", "Pb", "Pb", "Pb", "Pb", "Pb", "Pb", "Pb", "Pb", "Pb", "Pb", "Pb", "Pb", "Pb", "Pb", "Pb", "Pb", "Pb", "Pb", "Pb", "Pb", "Pb", "Pb", "Pb", "Pb", "Pb", "Pb", "Pb", "Pb", "Pb", "Pb", "Pb", "Pb", "Pb", "Pb", "Pb", "Pb", "Pb", "Pb", "Pb", "Pb", "Pb", "Pb", "Pb", "Pb", "Pb", "Pb", "Pb", "Pb", "Pb", "Pb", "Pb", "Pb", "Pb", "Pb", "Pb", "Pb", "Pb", "Pb", "Pb", "Pb", "Pb", "Pb", "Pb", "Pb", "Pb", "Pb", "Pb", "Pb", "Pb", "Pb", "Pb", "Pb", "Pb", "Pb"], "positions_A": [[-4.602, -28.202, 21.676], [-4.6, -26.014, 23.179], [-2.733, -27.152, 20.058], [-6.483, -24.95, 21.62], [-6.474, -22.783, 23.153], [-4.604, -23.882, 20.014], [-8.356, -21.706, 21.607], [-8.35, -19.558, 23.18], [-6.473, -20.605, 20.028], [-10.232, -18.46, 21.653], [-10.234, -16.304, 23.22], [-8.35, -17.354, 20.09], [-0.845, -28.209, 21.653], [-0.848, -26.023, 23.166], [1.024, -27.146, 20.045], [-2.724, -24.954, 21.607], [-2.719, -22.787, 23.146], [-0.852, -23.879, 20.001], [-4.595, -21.709, 21.598], [-4.59, -19.56, 23.172], [-2.722, -20.61, 20.008], [-6.468, -18.461, 21.646], [-6.467, -16.304, 23.216], [-4.601, -17.364, 20.057], [-8.349, -15.204, 21.694], [-8.351, -13.024, 23.22], [-6.485, -14.135, 20.086], [2.898, -28.207, 21.657], [2.898, -26.022, 23.168], [4.783, -27.141, 20.072], [1.022, -24.954, 21.602], [1.026, -22.79, 23.144], [2.909, -23.872, 20.017], [-0.847, -21.708, 21.591], [-0.85, -19.563, 23.171], [1.04, -20.598, 20.025], [-2.719, -18.463, 21.63], [-2.728, -16.311, 23.207], [-0.836, -17.352, 20.071], [-4.597, -15.211, 21.666], [-4.605, -13.034, 23.205], [-2.722, -14.126, 20.084], [-0.851, -15.206, 21.686], [-0.856, -13.028, 23.214], [1.032, -14.124, 20.116], [-6.741, -2.147, 16.935], [-3.37, -1.092, 16.95], [0.012, -0.022, 16.939], [-5.631, -5.396, 16.942], [-2.248, -4.334, 16.943], [1.158, -3.267, 16.922], [-4.542, -8.645, 16.944], [-1.134, -7.58, 16.929], [2.278, -6.519, 16.919], [-3.423, -11.9, 16.937], [-0.006, -10.837, 16.925], [3.379, -9.779, 16.936], [-2.261, -15.152, 16.931], [1.133, -14.098, 16.94], [4.5, -13.034, 16.95], [-9.011, -1.084, 14.539], [0.0, -16.257, 14.539], [3.379, -15.174, 14.539], [-7.884, -4.335, 14.539], [-4.505, -3.252, 14.539], [-1.126, -2.168, 14.539], [-6.758, -7.587, 14.539], [-3.379, -6.503, 14.539], [0.0, -5.419, 14.539], [-5.632, -10.838, 14.539], [-2.253, -9.754, 14.539], [1.126, -8.671, 14.539], [-4.505, -14.09, 14.539], [-1.126, -13.006, 14.539], [2.253, -11.922, 14.539], [0.0, 0.0, 12.054], [-2.253, -15.174, 12.054], [1.126, -14.09, 12.054], [1.126, -3.252, 12.054], [-6.758, -2.168, 12.054], [-3.379, -1.084, 12.054], [2.253, -6.503, 12.054], [-5.632, -5.419, 12.054], [-2.253, -4.335, 12.054], [3.379, -9.754, 12.054], [-4.505, -8.671, 12.054], [-1.126, -7.587, 12.054], [4.505, -13.006, 12.054], [-3.379, -11.922, 12.054], [0.0, -10.838, 12.054], [3.379, -15.174, 9.481], [-4.505, -14.09, 9.481], [-1.126, -13.006, 9.481], [-1.126, -2.168, 9.481], [-9.011, -1.084, 9.481], [-5.632, 0.0, 9.481], [0.0, -5.419, 9.481], [-7.884, -4.335, 9.481], [-4.505, -3.252, 9.481], [1.126, -8.671, 9.481], [-6.758, -7.587, 9.481], [-3.379, -6.503, 9.481], [2.253, -11.922, 9.481], [-5.632, -10.838, 9.481], [-2.253, -9.754, 9.481], [1.126, -14.09, 7.167], [4.505, -13.006, 7.167], [-3.379, -11.922, 7.167], [-3.379, -1.084, 7.167], [5.632, -16.257, 7.167], [-2.253, -15.174, 7.167], [-2.253, -4.335, 7.167], [1.126, -3.252, 7.167], [-6.758, -2.168, 7.167], [-1.126, -7.587, 7.167], [2.253, -6.503, 7.167], [-5.632, -5.419, 7.167], [0.0, -10.838, 7.167], [3.379, -9.754, 7.167], [-4.505, -8.671, 7.167]]}}], "notes_on_the_results": {"notes": ["in the slab's own method the sheet's conduction edge lies at +0.04 eV from the Fermi level, so with 0.1 eV of smearing electrons enter that band and hold the Fermi level there; the electron barrier uses HSE06's edge with its spin–orbit shift, which lies at +0.17 eV from that one"]}, "run_times": ["starting structure from the learned potential PET-MAD, 2 runs (105 to 120 atoms): 22 to 29 s each on 16 vCPUs (AMD EPYC, Intel Xeon).", "r²SCAN+rVV10 relaxation in our DFT code, 2 runs (105 to 120 atoms): 481 to 660 s each on 60 vCPUs (AMD EPYC).", "r²SCAN+rVV10 single point in our DFT code, 2 runs (105 to 120 atoms): 160 to 624 s each on 60 vCPUs (AMD EPYC).", "r²SCAN+rVV10 single points on the whole and its two parts in our DFT code, 2 runs (105 to 120 atoms): 466 to 655 s each on 60 vCPUs (Intel Xeon)."]}